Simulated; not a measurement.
{"formula": "Zn8TeSe7", "space_group": "F-43m", "property": "point defect", "of": {"defect": "F on Te's site"}, "method": {"name": "DD-RSH-CAM supercell at one k-point, with the atoms relaxed from where r²SCAN left them after a search in PBEsol, and corrected for its size, with r²SCAN's changes of energy in a larger supercell of 128 atoms", "program": "VASP 6.6.1, with our DFT code for the band gap and the permittivities, and pydefect 0.10.1 for the correction", "known_error": "Seventeen donors' levels were 0.19 eV from measured ones on average, but the six deeper than 0.1 eV were 0.4 off and the worst 1.7; those tests had no larger supercell and no relaxation in the hybrid."}, "notes": ["Charges from +1 to −1 were calculated, in a supercell of 64 atoms whose images lie 11.4 Å apart. There, at one mean-value k-point, away from Γ, VASP relaxed ten defect structures with PBEsol, and then, with r²SCAN, the best at each charge that the defect held. A relaxation stops, often at its first step in the second functional, once it is predicted to gain under 4 meV more in the first or 8 meV in the second, and that gain is counted. One that runs out of steps may have up to 50 meV left. The size correction (after Kumagai and Oba) uses a static permittivity of 9.7.", "Only the nearest neighbours are listed, so longer bonds may be left out.", "The remaining notes are on the crystal's structure and ground state.", "The gap in r²SCAN is typically 20 to 30% too narrow, by our tests.", "With spin–orbit coupling a gap in r²SCAN is usually too narrow, so it needn't be nearer the real one than the gap without."], "structure": {"cell": {"a": 11.449}, "sites": [["Zn", "16e", 0.1299, 0.1299, 0.1299], ["Zn", "16e", 0.6247, 0.6247, 0.6247], ["Te", "4a", 0, 0, 0], ["Se", "4b", 0.5, 0.5, 0.5], ["Se", "24g", 0.5005, 0.25, 0.25]], "relaxed_in": "r²SCAN", "starting_structure": "an ordered model of a disordered alloy, made by putting other elements into a structure from the Materials Project or the Crystallography Open Database and relaxing it with the learned potential PET-OMat"}, "values": {"host_band_gap_eV": 2.7, "stable_charges": [1, -1], "transition_levels": [{"charges": "+1/-1", "above_valence_band_eV": 2.19, "below_conduction_band_eV": 0.51}]}, "ground_state": {"method": "r²SCAN", "program": "our DFT code", "energy_above_hull_meV_per_atom": 13, "magnetic_order": "none"}, "notes_on_the_results": {"notes": ["VASP then relaxed the perfect cell and three of the defect's structures in DD-RSH-CAM, on the same lattice. The perfect cell's atoms hardly moved. The valence-band top is the perfect cell's highest level, moved by r²SCAN's step from its k-point to the true top, and the gap of 2.7 eV is DD-RSH-CAM's by our DFT code. These values leave out spin–orbit coupling, which narrows the ground state's gap by 0.16 eV. DD-RSH-CAM's share of exact exchange falls from 100% at short range to 15% at long range, which is the inverse of the crystal's electronic permittivity, and is half way between at 0.4 Å.", "With r²SCAN, VASP also relaxed the states that are stable or nearly so in a larger supercell, of 128 atoms whose images lie 16.2 Å apart, and corrected them likewise. That changed their energies by +0.02 eV at +1, −0.05 eV at 0 and −0.06 eV at −1. DD-RSH-CAM wasn't run in that cell, and its energies at those charges are given the same changes.", "As the Fermi level rises through the gap, the defect's charge goes from +1 to −1. (+1/−1) lies 2.19 eV above the valence-band top and 0.51 eV below the conduction-band bottom. It takes more than one electron at once (negative U), and there the charge 0 lies 0.30 eV higher.", "Counting from the valence-band top, the study from r²SCAN's energies, in HSE06's gap of 2.1 eV, has (+1/−1) at 1.76 eV. That puts (+1/−1) 0.37 eV below HSE06's conduction-band bottom.", "At a charge of +1, it has 2 Zn at 2.01 Å, where Te had 4 Zn at 2.58 Å, and lies 0.6 Å off the site. At a charge of −1, it has 2 Zn at 1.96 Å, where Te had 4 Zn at 2.58 Å, and lies 1.1 Å off the site, and 2 Zn atoms have moved 0.8 to 0.9 Å towards the defect's site.", "The defect's own relaxation in DD-RSH-CAM gained 0.02 eV at +1, 0.06 eV at 0 and 0.06 eV at −1.", "The following capture's numbers are only for information, and aren't settled, since one of its two states isn't counted as stable. At a charge of −1 the defect can capture a hole from the valence-band top, which frees 1.89 eV. The atoms then move, by 5.2 amu^½ Å in mass-weighted distance, and give 0.73 eV to phonons, so the emission peaks at 1.15 eV. Of that relaxation, 0.07 eV is the correction for the cell's size, mostly for the ions' polarisation beyond it. The motion and its forces are only those within the cell. By the forces that set off that motion, the phonons' mean energy is 22 meV, and so the Huang–Rhys factor is 33. That makes the band 0.30 eV wide at half its height in the cold, and 0.47 eV at 300 K. The two states' parabolas cross 0.45 eV up, which is the classical barrier to capture without light. Any error in DD-RSH-CAM's gap passes into these energies. This capture is at the level (0/−1), 1.89 eV above the valence-band top and 0.81 eV below the conduction-band bottom. That isn't among the levels above, since the state at a charge of 0 misses being stable by 0.30 eV where it comes nearest. In that state, with one unpaired electron and 45% of the atoms' spin on two Zn, it has 4 Zn at 2.03 to 2.69 Å, where Te had 4 Zn at 2.58 Å, and lies 0.7 Å off the site."]}, "run_times": {"this_property": ["Our DFT code, r²SCAN DFPT permittivity and Born charges with their ground state (16 atoms, 4×4×4 k-mesh, 4×4×4 k-mesh for the density and further k-points of its own for the field's response): 33 s on 16 vCPUs (AMD EPYC).", "Our DFT code, RPA@r²SCAN dielectric matrix at one q-point with its ground state (16 atoms, 1 k-point, 1,565 empty bands, 150 eV screening cutoff): 30 s on 16 vCPUs (AMD EPYC).", "Our DFT code, DD-RSH-CAM single point (16 atoms, 3×3×3 k-mesh): 50 s on 16 vCPUs (AMD EPYC).", "Our DFT code, DD-RSH-CAM's screened stand-in single point with band energies (16 atoms, 3×3×3 k-mesh, bands at 1 k-point): 68 s on 16 vCPUs (AMD EPYC).", "Our DFT code, r²SCAN single point (16 atoms, 3×3×3 k-mesh): 9 s on 4 vCPUs (Intel Xeon 6975P-C).", "Our DFT code, HSE06 single point with band energies (16 atoms, 3×3×3 k-mesh, bands at 1 k-point): 46 s on 16 vCPUs (AMD EPYC).", "Our DFT code, r²SCAN single point with band energies (16 atoms, 4×4×4 k-mesh, bands at 4 k-points): 11 s on 4 vCPUs (AMD EPYC).", "Our DFT code, r²SCAN DFPT Γ-point phonons, permittivity and Born charges with their ground state (16 atoms, 4×4×4 k-mesh, 4×4×4 k-mesh for the density and further k-points of its own for the field's response): 81 s on 16 vCPUs (AMD EPYC).", "pydefect, finite-size charge corrections, 14 runs: 2 to 3 s each on 4 vCPUs (AMD EPYC), summing to 30 s.", "Its runs, timed or not, include those on the perfect crystal, and the semilocal search for the defect's structures."]}}